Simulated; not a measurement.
{"formula": "LaMn2PN", "space_group": "Cmcm", "property": "electric field gradients and quadrupole couplings", "method": {"name": "r²SCAN", "program": "dft", "known_error": "In our tests on 74 crystals, none a known magnet or with a U, 83 quadrupole couplings lay typically 10% from the measured ones, but small ones can be far off, and in four salts with nearly degenerate d orbitals Fe's Mössbauer splittings were mostly 1.6 to 3 times too large."}, "notes": ["The gradients are for atoms at rest. Vzz is the tensor's principal value of largest size. A coupling is the size of eQVzz/h, for the isotope's tabulated quadrupole moment Q (Stone, IAEA, INDC(NDS)-0833, 2021).", "The gradients are those of the magnetic state, whose order, uneven filling of the orbitals or slight distortion can give a site a gradient or an asymmetry that the structure's symmetry forbids. Where it makes a site's atoms differ, the largest is given. An NQR line leaves out the hyperfine field of that order, which would split it.", "The remaining notes are on the crystal's structure and ground state.", "r²SCAN can give a metal moments that are too large, or that the real one lacks, and can choose the wrong order.", "r²SCAN's large moments on Mn made several metals' volumes over 5% too large in our tests."], "caution": "Some of these results are doubtful; see the notes after them.", "structure": {"cell": {"a": 3.76, "b": 11.422, "c": 7.245}, "sites": [["La", "4c", 0, 0.4588, 0.25], ["Mn", "8f", 0, 0.1654, 0.0571], ["P", "4c", 0, 0.7361, 0.25], ["N", "4a", 0, 0, 0]], "relaxed_in": "r²SCAN", "starting_structure": "a calculated one from the Alexandria database"}, "values": {"sites": {"La": {"Vzz_1e21_V_per_m2": 10.2, "asymmetry": 0.39, "isotope": "139La", "quadrupole_coupling_size_MHz": 50.7, "highest_NQR_line_MHz": 10.7}, "Mn": {"Vzz_1e21_V_per_m2": -5.12, "asymmetry": 0.04, "Vzz_axis": "towards a neighbouring N", "isotope": "55Mn", "quadrupole_coupling_size_MHz": 40.9, "highest_NQR_line_MHz": 12.3}, "P": {"Vzz_1e21_V_per_m2": 2.56, "asymmetry": 0.16}, "N": {"Vzz_1e21_V_per_m2": 0.57, "asymmetry": 0.96, "isotope": "14N", "quadrupole_coupling_size_MHz": 0.281, "highest_NQR_line_MHz": 0.278}}}, "ground_state": {"method": "r²SCAN", "program": "dft", "energy_above_hull_meV_per_atom": 0, "magnetic_order": "antiferromagnetic"}, "notes_on_the_results": {"notes": ["Among the atoms of Mn, Vzz lies along 2 different directions.", "By Löwdin's projections, Mn's d orbitals hold 5.63 electrons, and dxy + dx²−y² − (dxz + dyz)/2 − dz² is +0.05, with z along the axis of Vzz. These counts move charge from anions to cations, so they compare only between sites with like neighbours, and to about 0.03 electron. A positive imbalance makes Vzz more positive, but uneven p orbitals, which aren't counted, often outweigh it.", "At La, P and N, a coarser mesh of k-points may change the gradient by up to a quarter, or by 0.04 × 10²¹ V/m² where it is small.", "Where the asymmetry is near 1, Vzz's sign and axis say little."]}, "run_times": {"this_property": ["r²SCAN single point with electric field gradients, 2 runs (20 atoms, spin-polarised): 31 s (270 k-points) and 46 s (576 k-points) on 16 vCPUs (AMD EPYC).", "r²SCAN single point (20 atoms, 400 k-points, spin-polarised): 47 s on 16 vCPUs (AMD EPYC).", "Together these used 33 vCPU-minutes."]}}